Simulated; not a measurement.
{"formula": "C24H12Cl4O8S8", "space_group": "C2/m", "property": "relaxed structure and formation energy", "method": {"name": "r²SCAN+rVV10", "program": "dft", "known_error": "On molecular and organic crystals with hydrogen in our tests, none with a Hubbard U, it put 14 formation energies 0.1 eV per atom below their measured enthalpies, and made volumes 5% too small, on average. Its competing phases and elements may have used any of our builds. Put on one zero, their energies agreed within 0.13 meV per atom in nine of ten, but about one magnetic run in fifty ended in another state."}, "notes": ["The hull is built from a list of measured and predicted phases of these elements, in the same method. Most of those were relaxed by a learned potential and then loosely by DFT, which in a few left the potential's cell as it was.", "The formation energy leaves out zero-point energy, which matters with so much hydrogen.", "The cohesive energy is relative to free atoms, and not to free molecules.", "An organic compound can lie far above the hull and still keep, since its bonds change only over high barriers.", "The groups are judged by their atoms' distances, and leave out bonds to metals.", "A label such as C1 counts that element's sites, in the structure's order.", "The formation energy is relative to graphite, H₂ molecules, O₂ molecules, orthorhombic S₈ and Cl₂ molecules.", "Our list of phases has no other structure of this formula, so none was compared."], "caution": "Some of these results are doubtful; see the notes after them.", "structure": {"cell": {"a": 12.977, "b": 13.486, "c": 9.115, "beta": 118.06}, "sites": [["C", "4i", 0.033, 0, 0.1741], ["C", "4i", 0.3804, 0, 0.9235], ["C", "8j", 0.02, 0.0912, 0.094], ["C", "8j", 0.0612, 0.4091, 0.0392], ["C", "8j", 0.1338, 0.2661, 0.5219], ["C", "8j", 0.1526, 0.4484, 0.6042], ["C", "8j", 0.1498, 0.2666, 0.6789], ["H", "8j", 0.0811, 0.2675, 0.0925], ["H", "8j", 0.1192, 0.2013, 0.4441], ["H", "8j", 0.1532, 0.2015, 0.7503], ["O", "8j", 0.0396, 0.1737, 0.1651], ["O", "8j", 0.1245, 0.3248, 0.0784], ["S", "8j", 0.1339, 0.379, 0.4344], ["S", "8j", 0.1639, 0.3801, 0.7711], ["Cl", "4i", 0.0739, 0, 0.3847], ["Cl", "4i", 0.2292, 0, 0.822]], "relaxed_in": "r²SCAN+rVV10", "before_relaxation": {"source": "a measured one from the Crystallography Open Database", "space_group": "C2/m", "cell": {"a": 13.279, "b": 13.589, "c": 9.249, "beta": 118.69}, "sites": [["C", "4i", 0.0321, 0, 0.1709], ["C", "4i", 0.3826, 0, 0.9254], ["C", "8j", 0.0192, 0.0903, 0.0934], ["C", "8j", 0.0601, 0.4104, 0.0377], ["C", "8j", 0.1334, 0.2681, 0.5208], ["C", "8j", 0.1494, 0.4491, 0.6], ["C", "8j", 0.15, 0.2682, 0.6739], ["H", "8j", 0.0742, 0.2764, 0.0866], ["H", "8j", 0.1208, 0.2126, 0.4416], ["H", "8j", 0.1553, 0.209, 0.7414], ["O", "8j", 0.0369, 0.1722, 0.162], ["O", "8j", 0.1231, 0.3261, 0.0759], ["S", "8j", 0.1308, 0.3802, 0.4327], ["S", "8j", 0.1627, 0.3813, 0.7654], ["Cl", "4i", 0.0726, 0, 0.3807], ["Cl", "4i", 0.2337, 0, 0.8273]]}}, "values": {"formation_energy_eV_per_atom": -0.183, "energy_above_hull_meV_per_atom": 311, "cohesive_energy_eV_per_atom": 4.93, "band_gap_eV": 0.5, "gap_is_direct": false, "least_direct_gap_eV": 0.54, "density_g_per_cm3": 1.95, "volume_Å3_per_atom": 12.57, "magnetic_order": "none", "covalent_groups_of_non_metals_per_formula_unit": {"C6Cl2O4": 1, "C6H4Cl2O4": 1, "C6H4S4": 2}, "dimensions_of_bonding": 0, "is_polar": false, "nearest_neighbours_Å": {"H–O": 1.0, "C–H": 1.08, "C–O": 1.25, "C–C": 1.35, "C–S": 1.71, "C–Cl": 1.73}, "neighbours": {"C1 and C2": "2 C at 1.40 Å (123° apart) and 1 Cl at 1.73 Å", "C3 and C4": "1 O at 1.25 to 1.35 Å and 2 C at 1.40 to 1.54 Å", "C5 and C7": "1 H at 1.08 Å, 1 C at 1.35 Å and 1 S at 1.71 to 1.72 Å (C–C–S 117°)", "C6": "1 C at 1.39 Å and 2 S at 1.73 Å", "H1": "1 O at 1.00 Å, facing 1 O at 1.63 Å (O–H···O 165°)", "H2 and H3": "1 C at 1.08 Å", "O1": "1 C at 1.25 Å", "O2": "1 H at 1.00 Å and 1 C at 1.35 Å", "S1 and S2": "2 C at 1.71 to 1.73 Å (95 to 96° apart)", "Cl1 and Cl2": "1 C at 1.73 Å"}, "lowest_mixture_of_other_formulas": [{"formula": "C", "share_of_atoms": 0.393}, {"formula": "(H3O)Cl", "space_group": "R3m", "share_of_atoms": 0.357, "formation_energy_eV_per_atom": -0.969, "structure_is_from": "the Materials Project"}, {"formula": "S", "share_of_atoms": 0.143}, {"formula": "CO2", "space_group": "Pa-3", "share_of_atoms": 0.107, "formation_energy_eV_per_atom": -1.384, "structure_is_from": "the Materials Project"}], "energy_above_that_mixture_meV_per_atom": 311}, "measured": ["Measured at 295 K: a = 13.279 Å, b = 13.589 Å, c = 9.249 Å and β = 118.69° (Kabir et al., Crystal Growth & Design, 2003; COD 4505707). The relaxed volume is 3.9% smaller. In the measured cell, the relaxed fractional coordinates put every atom but H within 0.06 Å of its measured place, and every H within 0.16 Å. A measured place of H is often rough, above all where it was found with X-rays, which hardly see H and put it too near the atom that it is bonded to."], "notes_on_the_results": {"notes": ["DFT reaches this structure both by itself and after a learned potential has taken the relaxation's first steps. No distortion of lower symmetry was looked for, except any that an order of spins or orbitals brings, so the crystal may be unstable against one.", "With a gap as narrow as this crystal's, r²SCAN+rVV10 can put the wrong valley lowest, as it does in Ge.", "The strongest bonds, judged by their lengths, form separate C₆H₄O₄Cl₂, C₆H₄S₄ and C₆O₄Cl₂ groups, and the shortest contact between those is H–O at 1.63 Å. Between atoms other than H it is O–O at 2.61 Å.", "No moments survive from a start with parallel spins.", "The band gap is indirect, from the zone-boundary point k = (0, 1, 0) to Γ. The least direct gap lies at Γ. Here k is in the reciprocal axes of the conventional cell.", "In our tests on crystals of molecules, so narrow a gap in r²SCAN+rVV10 was typically 25 to 40% narrower than HSE06's, which may itself be too narrow."]}, "run_times": {"relaxation_and_ground_state": ["The learned potential PET-MAD, first guess at the structure, which DFT may not use (56 atoms): 38 s on 4 vCPUs (AMD EPYC).", "r²SCAN+rVV10 single point, 2 runs (56 atoms, spin-polarised): 18 s (12 k-points) and 22 s (18 k-points) on 16 vCPUs (Intel Xeon).", "r²SCAN+rVV10 relaxation, 6 runs (56 atoms): from 14 s (36 k-points, 2 steps) to 2.6 min (60 k-points, spin-polarised, 18 steps) on 16 vCPUs, summing to 5.9 min.", "r²SCAN+rVV10 single point with band energies, 2 runs (56 atoms, 36 k-points): 16 s (bands at 20 k-points) and 30 s (bands at 88 k-points) on 16 vCPUs (AMD EPYC).", "Together these used 2.0 vCPU-hours."]}}